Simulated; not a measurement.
{"formula": "KAgTeCl6", "space_group": "P312", "property": "orbital make-up of the electronic states", "method": {"name": "r²SCAN+rVV10, with Löwdin's projections of the states", "program": "our DFT code", "known_error": "In our tests on 61 crystals, our DFT code and VASP agreed within 0.05 eV on a centre and 1 point on a share nine times in ten, but another choice of orbitals often changes a share by 10 to 60% of itself, and typically moves a centre by 0.1 eV, or by 0.3 for an early metal's d and 0.7 for a metal's p."}, "notes": ["Our DFT code projects the states on free atoms' orbitals, made orthogonal by Löwdin's method, and our own script averages over energy, so counts and shares are approximate.", "A shell's centre is the mean energy of the middle 80% of its filled states, over all its element's atoms, and its marks are the means around their 10% and 90% points. Its count includes its share of the bonds, so a formally empty shell has one too.", "Energies are from the valence-band top, and states are counted down to −12 eV, or −17 for K 3p, Te 5s, Te 5p and Cl 3p. A shell may have gaps between its marks, so its centre is a mean and needn't be a level. Weight in a distant band can pull a mark far out, and the centre too.", "The shares of the highest filled and the lowest empty state are means over any states that are degenerate with them. Those within 0.3 eV can differ, since a flatter band nearby can outweigh that state.", "The rest of the states lies in shells that aren't named, such as most elements' outer s, or in no orbital, as between the atoms. Most metals' empty p shells aren't projected on, so their neighbours' counts and shares take in part of that weight.", "These states are calculated without spin–orbit coupling, which would split Te 5p.", "The remaining notes are on the crystal's structure and ground state.", "r²SCAN+rVV10 puts Cu's and Ag's filled d levels too high, so such a compound's gap is typically 1 to 2 eV too narrow, and can close.", "With spin–orbit coupling a gap in r²SCAN+rVV10 is usually too narrow, so it needn't be nearer the real one than the gap without."], "structure": {"cell": {"a": 6.923, "c": 6.423}, "sites": [["K", "1a", 0, 0, 0], ["Ag", "1d", "1/3", "2/3", 0.5], ["Te", "1f", "2/3", "1/3", 0.5], ["Cl", "6l", 0.378, 0.019, 0.7295]], "relaxed_in": "r²SCAN+rVV10", "starting_structure": "a calculated one from the Alexandria database"}, "values": {"filled_shells": {"K 3p": {"electrons_per_atom": 6.0, "centre_eV": -12.28, "lower_mark_eV": -12.3, "upper_mark_eV": -12.2}, "Ag 4d": {"electrons_per_atom": 9.9, "centre_eV": -1.43, "lower_mark_eV": -3.1, "upper_mark_eV": -0.1}, "Te 5s": {"electrons_per_atom": 2.0, "centre_eV": -10.87, "lower_mark_eV": -16.0, "upper_mark_eV": -0.8}, "Te 5p": {"electrons_per_atom": 2.6, "centre_eV": null, "lower_mark_eV": null, "upper_mark_eV": -4.8}, "Cl 3p": {"electrons_per_atom": 5.5, "centre_eV": -2.49, "lower_mark_eV": -4.6, "upper_mark_eV": -0.9}}, "shares_within_0.3_eV_of_the_valence_band_top_percent": {"Ag 4d": 55, "Cl 3p": 43, "Te 5p": 1, "the rest": 2}, "shares_within_0.3_eV_of_the_conduction_band_bottom_percent": {"Te 5p": 52, "Cl 3p": 37, "the rest": 11}, "shares_of_the_highest_filled_state_percent": {"Ag 4d": 53, "Cl 3p": 46, "the rest": 1}, "shares_of_the_lowest_empty_state_percent": {"Te 5p": 54, "Cl 3p": 36, "the rest": 11}}, "ground_state": {"method": "r²SCAN+rVV10", "program": "our DFT code", "energy_above_hull_meV_per_atom": 40, "magnetic_order": "none"}, "notes_on_the_results": {"notes": ["Part of Te 5p lies far down, among the s bands, which pull its lower mark down to −15.0 eV, and can pull its centre too, which comes out at −6.09 eV, so neither is given as a value.", "The highest energy at which K 3p holds most of the states is −12.24 eV, and the next band begins 1.20 eV above that.", "The remaining notes are on the crystal's structure and ground state.", "The crystal's relaxation began in space group P1 with 9 atoms in the primitive cell, and ended within 0.03 Å of the higher symmetry of space group P312."]}, "run_times": {"this_property": ["Our DFT code, r²SCAN+rVV10 single point with density of states (9 atoms, 100 k-points, 900-point k-mesh for the density of states): 79 s on 16 vCPUs (Intel Xeon)."]}}